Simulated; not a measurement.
{"formula": "TaVGaC", "space_group": "P-6m2", "property": "electric field gradients and quadrupole couplings", "method": {"name": "r²SCAN", "program": "dft", "known_error": "In our tests on 74 crystals, none a known magnet or with a U, 83 quadrupole couplings lay typically 10% from the measured ones, but small ones can be far off, and in four salts with nearly degenerate d orbitals Fe's Mössbauer splittings were mostly 1.6 to 3 times too large."}, "notes": ["The gradients are for atoms at rest. Vzz is the tensor's principal value of largest size. A coupling is the size of eQVzz/h, for the isotope's tabulated quadrupole moment Q (Stone, IAEA, INDC(NDS)-0833, 2021). A site's number counts its element's sites in the structure's order.", "Spin–orbit coupling is left out, which can move the gradients at and beside Ta. In our tests it moved some heavy elements' by next to nothing, and Bi's in Bi₂Se₃ by over half.", "The gradients are those of the magnetic state, whose order, uneven filling of the orbitals or slight distortion can give a site a gradient or an asymmetry that the structure's symmetry forbids. Where it makes a site's atoms differ, the largest is given. An NQR line leaves out the hyperfine field of that order, which would split it."], "caution": "Some of these results are doubtful; see the notes after them.", "structure": {"cell": {"a": 3.033, "c": 13.13}, "sites": [["Ta", "2g", 0, 0, 0.3329], ["V", "2h", "1/3", "2/3", 0.1567], ["Ga", "1a", 0, 0, 0], ["Ga", "1d", "1/3", "2/3", 0.5], ["C", "2i", "2/3", "1/3", 0.2354]], "relaxed_in": "r²SCAN", "starting_structure": "a calculated one from the Open Quantum Materials Database"}, "values": {"sites": {"Ta": {"Vzz_1e21_V_per_m2": 12.5, "asymmetry": 0.01, "isotope": "181Ta", "quadrupole_coupling_size_MHz": 961, "highest_NQR_line_MHz": 206}, "V": {"Vzz_1e21_V_per_m2": 0.87, "asymmetry": 0.01, "isotope": "51V", "quadrupole_coupling_size_MHz": 1.1, "highest_NQR_line_MHz": 0.235}, "Ga1": {"Vzz_1e21_V_per_m2": -13.4, "asymmetry": 0.01, "Vzz_axis": "along c", "isotope": "69Ga", "quadrupole_coupling_size_MHz": 55.6, "highest_NQR_line_MHz": 27.8}, "Ga2": {"Vzz_1e21_V_per_m2": -12.7, "asymmetry": 0.0, "Vzz_axis": "along c", "isotope": "69Ga", "quadrupole_coupling_size_MHz": 52.4, "highest_NQR_line_MHz": 26.2}, "C": {"Vzz_1e21_V_per_m2": 0.22, "asymmetry": 0.07}}}, "ground_state": {"method": "r²SCAN", "program": "dft", "energy_above_hull_meV_per_atom": 21, "magnetic_order": "antiferromagnetic", "kind_of_order_is_decided_in_this_method": false}, "notes_on_the_results": {"notes": ["By Löwdin's projections, Ga1's p orbital along the axis of Vzz holds 1.02 electrons, and the two across it 0.67 each on average; Ga2's p orbital along the axis of Vzz holds 1.00 electrons, and the two across it 0.67 each on average. These counts move charge from anions to cations, so they compare only between sites with like neighbours, and to about 0.03 electron. In our tests such counts followed large changes of a gradient, but not always those of about 10%.", "At Ta, V and C, a coarser mesh of k-points may change the gradient by up to a quarter, or by 0.04 × 10²¹ V/m² where it is small.", "The remaining notes are on the crystal's structure and ground state.", "The magnetic order is undecided, since the lowest states are too close to rank with confidence. DFT often gives a metal weak moments that the real one lacks, so this one's may not be real."]}, "run_times": {"this_property": ["r²SCAN single point with electric field gradients, 2 runs (16 atoms, spin-polarised): 47 s (512 k-points) and 4.0 min (1,152 k-points) on 16 vCPUs.", "r²SCAN single point (16 atoms, 512 k-points, spin-polarised): 72 s on 16 vCPUs (AMD EPYC).", "Together these used 97 vCPU-minutes."]}}